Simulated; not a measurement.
{"material": "amorphous SiO₂/largely crystalline HfO₂ with an oxide layer of 75% Sn and 25% Nd", "family": "dipole layers between amorphous silica and largely crystalline hafnia", "design": {"dopant": "Sn", "codopant": "Nd", "share": 25}, "added_cations_1e14_per_cm2": {"Nd": 1.81, "Sn": 5.44}, "method": "Learned potentials made this structure. NEP89 quenched the two films, and PET-MAD relaxed them, and then, with every mass set to 25 u, melted the middle of the stack at 5000 K, held it at 3200 K for 4.5 ps, cooled it to 1400 K in 9 ps and then to 100 K, and relaxed it. r²SCAN in our DFT code at 500 eV (PAW, Γ point, dipole correction) then relaxed it for up to 12 steps, towards 0.12 eV/Å. Atoms tagged 0 stayed where the potentials put them, and those tagged 2 moved as one body. The undoped stacks' and crystalline oxides' values were calculated beforehand in our DFT code, with the same PAW files. A threshold shift is the vacuum step of a blank, which is the same stack with a layer of HfO₂, less this stack's. The learned potential is poor for open 4f shells, so it melted La in place of Nd, and only the DFT relaxation tells the two apart. There Nd is trivalent, with its 4f electrons held in the core, so their levels are left out of the gap.", "check_against_measurements": "This method missed its check: for six elements, differences between mean shifts were 0.32 V off, where 0.25 was allowed and predicting no change gives 0.44. That supports a large change's direction, and not its size. The other quantities are unchecked. No measured shift was compared for Nd. No measured shift was compared for Sn.", "limits": "There is no silicon channel, gate metal or fixed charge, and the layer was put at the interface by hand. The potentials have no explicit long-range electrostatics. PET-MAD's energies favour large dipoles more than r²SCAN's do, so it probably exaggerates differences between layers. The slab's free faces can set its gap. The melt's height is fixed by an assumed volume for each oxide, which the added thickness mostly repeats.", "note": "This is one small glass. Its step scatters from glass to glass by 0.6 to 1.2 V, depending on the layer, so only the mean of many is a prediction. A state's shares are as our DFT code divides it among the atoms, and another division would give other shares.", "caution": "Some of these results are doubtful; see the notes after them.", "zero_of_the_shifts": "The blank only adds HfO₂ to HfO₂, which should shift nothing, yet its vacuum step lies 0.26 ± 0.05 V from that of the stack with no layer, for an unknown cause. So the zero of these shifts is unsure by about that much, and those from the blank were mostly more negative than the measured ones. This layer's mean shift is negative from the blank and positive from the stack with no layer, so the calculation doesn't show which way it moves a threshold.", "threshold_shift_of_all_cells_V": {"mean": -0.174, "standard_error": 0.07, "cells": 122, "mean_from_the_stack_with_no_layer": 0.072}, "r2SCAN": {"vacuum_step_hafnia_less_silica_eV": -1.035, "slab_gap_eV": 3.003, "highest_filled_state_shares": {"Si": 0.0, "O": 0.95, "Hf": 0.05, "Sn": 0.0, "Nd": 0.0}, "lowest_empty_state_shares": {"Si": 0.01, "O": 0.54, "Hf": 0.05, "Sn": 0.36, "Nd": 0.04}, "threshold_shift_V": -0.581, "largest_force_left_eV_per_angstrom": 0.062, "dopants": {"Nd": {"effective_coordination_number": 4.86, "oxygen_bond_angstrom": 2.369, "share_of_its_oxygens_on_Si": 0.5, "share_of_its_oxygens_on_Hf": 0.25}, "Sn": {"effective_coordination_number": 5.03, "oxygen_bond_angstrom": 2.033, "share_of_its_oxygens_on_Si": 0.35, "share_of_its_oxygens_on_Hf": 0.43}}, "Si_O_Si_bridges": 41, "oxygens_on_one_Si": 14, "O_O_bonds": 0}, "structure_from_the_learned_potentials": {"cell_angstrom": [10.5, 10.5, 29.0], "elements": "Si O Si O O O O O O Si O O O O Si Si O Si O Si O O O O Si O Si Si O O Si O O Si Si Si O O O Si O Si O O O Si Si Si Si O O O O O O O O O O O Si Si O O Si O O Si O O O O Hf O O O O O O O O O O O Hf Hf Hf O Hf O O O O O Hf Hf O O Hf O Hf O O O Hf O O O O Hf Hf O O Hf O O O O Hf Hf O O Hf Hf O O Hf O O Hf O O O Hf Hf O O O Hf O Hf O Hf O Sn Nd O O Sn Sn O O O Sn O O O O Sn O O O O O O Nd Sn", "tags": "11101010110010101110000110000110000010011010110111100110111000100001110011112122211211121222111221212222121122212221211121121112211112211221222211111111111111111111111", "positions_angstrom": [[4.913, 9.915, 11.518], [9.847, 4.236, 11.677], [2.278, 9.029, 12.436], [9.895, 1.526, 6.044], [5.638, 0.835, 11.159], [2.95, 8.216, 5.322], [3.405, 10.148, 12.114], [3.954, 6.67, 8.747], [0.453, 2.534, 13.32], [9.373, 1.634, 16.459], [7.539, 0.433, 5.276], [5.524, 9.154, 5.247], [10.364, 5.506, 13.994], [8.316, 4.594, 7.688], [9.177, 0.286, 10.947], [4.426, 3.384, 8.57], [6.123, 3.185, 12.314], [7.252, 4.194, 8.88], [0.025, 0.393, 10.009], [0.412, 2.685, 6.587], [1.203, 8.597, 7.234], [1.874, 0.763, 8.212], [1.94, 2.366, 6.171], [7.538, 5.372, 9.933], [6.782, 6.733, 10.334], [10.326, 4.081, 6.022], [7.068, 9.426, 5.718], [8.041, 10.284, 8.317], [0.317, 2.795, 8.216], [6.27, 7.45, 8.968], [10.481, 2.755, 11.795], [9.375, 7.399, 7.268], [2.1, 6.208, 6.817], [9.219, 7.242, 5.65], [4.06, 9.236, 5.977], [2.875, 1.327, 7.022], [0.944, 4.936, 16.139], [3.12, 4.274, 8.242], [8.546, 5.795, 5.325], [9.68, 5.593, 12.538], [9.115, 9.849, 12.251], [1.636, 7.568, 6.044], [7.748, 7.766, 11.121], [5.764, 4.244, 8.217], [1.117, 2.505, 10.626], [5.931, 2.43, 10.897], [8.265, 1.59, 6.153], [4.777, 8.069, 8.843], [0.869, 7.199, 10.447], [7.13, 2.83, 9.826], [7.95, 10.368, 9.928], [0.289, 7.352, 5.117], [3.415, 0.221, 5.978], [5.627, 9.114, 12.781], [4.682, 9.054, 10.144], [9.588, 9.929, 7.981], [10.483, 6.716, 11.706], [4.55, 3.023, 10.17], [1.941, 8.242, 11.059], [7.849, 1.303, 7.732], [10.303, 8.498, 8.031], [2.657, 5.803, 8.291], [1.554, 6.067, 9.494], [7.112, 9.356, 7.35], [8.732, 4.411, 6.144], [4.313, 8.902, 7.528], [8.168, 8.371, 5.116], [0.849, 1.599, 9.254], [9.155, 1.803, 11.573], [10.361, 8.052, 9.552], [4.19, 2.051, 7.668], [7.878, 3.098, 5.651], [4.475, 9.998, 17.941], [9.216, 0.54, 15.256], [1.184, 3.18, 19.354], [3.185, 8.91, 18.867], [0.808, 4.298, 23.883], [4.167, 3.281, 19.919], [4.31, 4.298, 23.883], [0.809, 9.547, 23.884], [9.561, 1.889, 21.874], [4.33, 0.643, 20.226], [3.075, 3.984, 17.307], [7.809, 9.546, 23.883], [7.736, 9.887, 18.586], [4.252, 4.864, 18.674], [6.309, 7.129, 19.781], [4.311, 9.547, 23.883], [2.284, 7.491, 19.824], [6.06, 9.864, 22.064], [6.058, 1.891, 21.874], [9.561, 9.864, 22.063], [9.939, 6.406, 17.884], [8.262, 8.15, 14.372], [0.867, 4.805, 18.177], [2.559, 8.396, 23.454], [4.306, 7.107, 23.821], [2.516, 6.025, 18.496], [9.56, 3.147, 23.456], [4.625, 9.657, 15.983], [4.31, 5.732, 22.353], [7.812, 4.297, 23.884], [7.812, 7.105, 23.824], [4.311, 1.857, 23.83], [9.612, 7.203, 19.757], [2.559, 4.616, 22.065], [7.993, 8.455, 19.969], [8.496, 8.701, 17.202], [9.561, 4.611, 22.061], [6.06, 3.146, 23.457], [9.561, 8.396, 23.455], [7.922, 0.708, 20.22], [0.81, 7.105, 23.828], [4.311, 0.485, 22.358], [2.554, 7.142, 21.87], [4.388, 6.282, 20.226], [0.811, 1.856, 23.829], [0.591, 8.472, 19.765], [7.59, 4.226, 17.852], [9.787, 9.541, 14.085], [2.562, 1.894, 21.875], [3.47, 1.318, 17.815], [9.601, 2.145, 19.698], [2.56, 3.148, 23.458], [0.784, 0.868, 20.215], [0.673, 5.861, 20.207], [2.562, 1.776, 19.724], [6.061, 4.614, 22.065], [6.061, 7.14, 21.872], [5.9, 2.028, 19.694], [7.891, 5.921, 20.2], [6.197, 0.691, 18.175], [7.575, 3.128, 19.63], [7.811, 0.482, 22.356], [0.809, 5.734, 22.354], [3.132, 7.014, 15.91], [0.175, 7.911, 15.273], [7.81, 1.855, 23.826], [0.811, 0.484, 22.357], [3.027, 2.223, 14.911], [7.812, 5.731, 22.354], [9.563, 7.139, 21.872], [6.06, 8.397, 23.453], [2.561, 9.868, 22.066], [4.252, 2.695, 16.376], [7.612, 3.708, 14.288], [2.886, 7.816, 13.407], [8.099, 2.699, 16.375], [1.385, 3.324, 14.886], [6.973, 7.535, 12.926], [5.947, 8.697, 18.563], [9.244, 0.974, 17.979], [0.292, 2.369, 16.282], [8.996, 7.117, 16.159], [5.655, 6.382, 11.501], [8.085, 5.713, 12.927], [5.634, 6.758, 14.25], [2.438, 4.853, 13.887], [4.325, 8.143, 14.826], [7.999, 5.4, 16.12], [6.097, 5.716, 18.295], [9.518, 3.832, 18.423], [1.092, 9.681, 13.282], [5.486, 3.678, 15.032], [5.666, 3.261, 17.824], [4.561, 4.844, 13.042], [1.549, 6.431, 14.867]]}, "structure_after_r2SCAN": {"cell_angstrom": [10.5, 10.5, 29.0], "elements": "Si O Si O O O O O O Si O O O O Si Si O Si O Si O O O O Si O Si Si O O Si O O Si Si Si O O O Si O Si O O O Si Si Si Si O O O O O O O O O O O Si Si O O Si O O Si O O O O Hf O O O O O O O O O O O Hf Hf Hf O Hf O O O O O Hf Hf O O Hf O Hf O O O Hf O O O O Hf Hf O O Hf O O O O Hf Hf O O Hf Hf O O Hf O O Hf O O O Hf Hf O O O Hf O Hf O Hf O Sn Nd O O Sn Sn O O O Sn O O O O Sn O O O O O O Nd Sn", "tags": "11101010110010101110000110000110000010011010110111100110111000100001110011112122211211121222111221212222121122212221211121121112211112211221222211111111111111111111111", "positions_angstrom": [[5.119, 9.927, 11.405], [10.175, 4.348, 11.581], [2.467, 9.119, 12.165], [9.895, 1.526, 6.044], [5.837, 0.843, 11.118], [2.95, 8.216, 5.322], [3.611, 10.228, 11.926], [3.954, 6.67, 8.747], [0.631, 2.616, 13.238], [9.986, 1.656, 16.149], [7.539, 0.433, 5.276], [5.524, 9.154, 5.247], [10.509, 5.634, 13.958], [8.316, 4.594, 7.688], [9.208, 0.391, 10.922], [4.426, 3.384, 8.57], [6.352, 3.205, 12.2], [7.266, 4.174, 8.85], [0.042, 0.441, 9.983], [0.412, 2.685, 6.587], [1.203, 8.597, 7.234], [1.874, 0.763, 8.212], [1.94, 2.366, 6.171], [7.609, 5.313, 9.92], [6.844, 6.686, 10.226], [10.326, 4.081, 6.022], [7.068, 9.426, 5.718], [8.041, 10.284, 8.317], [0.317, 2.795, 8.216], [6.308, 7.313, 8.823], [10.678, 2.82, 11.711], [9.375, 7.399, 7.268], [2.1, 6.208, 6.817], [9.219, 7.242, 5.65], [4.06, 9.236, 5.977], [2.875, 1.327, 7.022], [1.511, 4.917, 15.804], [3.12, 4.274, 8.242], [8.546, 5.795, 5.325], [9.921, 5.678, 12.455], [9.119, 9.935, 12.196], [1.636, 7.568, 6.044], [7.835, 7.771, 10.919], [5.764, 4.244, 8.217], [1.292, 2.49, 10.563], [6.041, 2.432, 10.829], [8.265, 1.59, 6.153], [4.85, 8.022, 8.782], [0.999, 7.273, 10.374], [7.206, 2.788, 9.729], [7.982, 10.438, 9.921], [0.289, 7.352, 5.117], [3.415, 0.221, 5.978], [5.8, 9.094, 12.678], [4.923, 9.041, 10.056], [9.588, 9.929, 7.981], [10.741, 6.868, 11.741], [4.621, 2.987, 10.154], [2.153, 8.323, 10.784], [7.849, 1.303, 7.732], [10.303, 8.498, 8.031], [2.657, 5.803, 8.291], [1.556, 6.046, 9.475], [7.112, 9.356, 7.35], [8.732, 4.411, 6.144], [4.313, 8.902, 7.528], [8.168, 8.371, 5.116], [0.886, 1.611, 9.226], [9.283, 1.935, 11.545], [10.392, 8.062, 9.548], [4.19, 2.051, 7.668], [7.878, 3.098, 5.651], [5.114, 9.978, 17.599], [9.662, 0.576, 14.985], [1.846, 3.168, 19.026], [3.858, 8.866, 18.521], [1.457, 4.245, 23.454], [4.803, 3.236, 19.536], [4.958, 4.246, 23.454], [1.458, 9.494, 23.454], [10.21, 1.836, 21.445], [4.985, 0.592, 19.772], [3.66, 3.934, 16.943], [8.458, 9.493, 23.454], [8.368, 9.848, 18.168], [4.88, 4.825, 18.288], [6.929, 7.107, 19.36], [4.959, 9.494, 23.454], [2.916, 7.449, 19.408], [6.709, 9.811, 21.634], [6.707, 1.838, 21.445], [10.209, 9.811, 21.634], [10.443, 6.284, 17.479], [8.605, 8.086, 14.137], [1.493, 4.761, 17.847], [3.207, 8.344, 23.025], [4.955, 7.054, 23.392], [3.155, 5.999, 18.084], [10.209, 3.094, 23.027], [5.062, 9.68, 15.633], [4.959, 5.679, 21.924], [8.46, 4.245, 23.455], [8.461, 7.052, 23.395], [4.96, 1.804, 23.401], [10.229, 7.192, 19.322], [3.208, 4.563, 21.636], [8.619, 8.419, 19.568], [9.128, 8.619, 16.821], [10.209, 4.558, 21.632], [6.709, 3.094, 23.028], [10.209, 8.343, 23.025], [8.55, 0.652, 19.811], [1.458, 7.052, 23.398], [4.96, 0.432, 21.929], [3.203, 7.09, 21.44], [5.02, 6.235, 19.82], [1.459, 1.803, 23.4], [1.227, 8.423, 19.262], [8.242, 4.264, 17.569], [10.076, 9.528, 13.889], [3.21, 1.841, 21.446], [4.077, 1.286, 17.384], [10.239, 2.089, 19.321], [3.208, 3.096, 23.029], [1.439, 0.815, 19.793], [1.294, 5.83, 19.774], [3.197, 1.754, 19.321], [6.71, 4.562, 21.636], [6.709, 7.087, 21.442], [6.557, 1.999, 19.282], [8.517, 5.86, 19.726], [6.844, 0.673, 17.738], [8.227, 3.084, 19.294], [8.46, 0.429, 21.927], [1.458, 5.681, 21.924], [3.55, 6.968, 15.521], [0.628, 7.964, 14.945], [8.458, 1.802, 23.396], [1.46, 0.431, 21.928], [3.671, 2.5, 14.415], [8.461, 5.678, 21.925], [10.212, 7.087, 21.442], [6.708, 8.344, 23.024], [3.21, 9.815, 21.637], [4.838, 2.644, 16.042], [8.101, 3.654, 14.013], [3.065, 7.947, 13.165], [8.769, 2.758, 16.058], [1.896, 3.329, 14.593], [7.245, 7.522, 12.772], [6.592, 8.672, 18.139], [9.862, 0.93, 17.624], [0.981, 2.243, 16.004], [9.497, 6.985, 15.757], [5.763, 6.364, 11.417], [8.314, 5.705, 12.722], [5.95, 6.759, 14.089], [2.634, 4.916, 13.391], [4.644, 8.214, 14.462], [8.416, 5.34, 15.774], [6.689, 5.722, 17.896], [10.176, 3.753, 18.074], [1.237, 9.817, 12.881], [6.05, 3.702, 14.833], [6.312, 3.252, 17.491], [4.906, 4.803, 13.042], [1.932, 6.469, 14.511]]}, "notes_on_the_results": {"known_limit": "Where our DFT code holds a lanthanide's 4f shell in the core, it uses pslibrary's PAW files with an added f projector. That projector was set by agreement with VASP, so a repeat in VASP isn't wholly independent. "}, "run_times": ["melt and quench of 2 cells with the learned potential PET-MAD, 64 runs (167 atoms): 2,183 to 5,127 s each on 4 vCPUs (AMD EPYC, Intel Xeon).", "r²SCAN relaxation in our DFT code, 128 runs (167 atoms): 126 to 1,354 s each on 16 vCPUs (AMD EPYC, Intel Xeon).", "HSE06 single point in our DFT code, 3 runs (167 atoms): 932 to 1,155 s each on 16 vCPUs (Intel Xeon)."]}